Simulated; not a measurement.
{"formula": "K4AgCd3F12", "space_group": "Im-3m", "property": "orbital make-up of the electronic states", "method": {"name": "r²SCAN, with Löwdin's projections of the states", "program": "our DFT code", "known_error": "In our tests on 61 crystals, our DFT code and VASP agreed within 0.05 eV on a centre and 1 point on a share nine times in ten, but another choice of orbitals often changes a share by 10 to 60% of itself, and typically moves a centre by 0.1 eV, or by 0.3 for an early metal's d and 0.7 for a metal's p."}, "notes": ["Our DFT code projects the states on free atoms' orbitals, made orthogonal by Löwdin's method, and our own script averages over energy, so counts and shares are approximate.", "A shell's centre is the mean energy of the middle 80% of its filled states, over all its element's atoms, and its marks are the means around their 10% and 90% points. Its count includes its share of the bonds, so a formally empty shell has one too.", "What a shell has below the lowest energy that is counted, as in the 2s bands of N, O and F, is left out, so its count can be short.", "In our tests against measurement (in arXiv:1505.05245 and arXiv:2007.11150), r²SCAN put the d states of Zn and Cd 1.6 to 3.2 eV too high.", "Energies are from the valence-band top, and states are counted down to −12 eV, or −17 for K 3p and Cd 4d. A shell may have gaps between its marks, so its centre is a mean and needn't be a level. Weight in a distant band can pull a mark far out, and the centre too.", "The shares of the highest filled and the lowest empty state are means over any states that are degenerate with them. Those within 0.3 eV can differ, since a flatter band nearby can outweigh that state.", "The rest of the states lies in shells that aren't named, such as most elements' outer s, or in no orbital, as between the atoms. Most metals' empty p shells aren't projected on, so their neighbours' counts and shares take in part of that weight.", "The remaining notes are on the crystal's structure and ground state.", "r²SCAN can choose the wrong magnetic order, or give one to a crystal that really has none."], "caution": "The crystal's structure or ground state is in some doubt; see the notes after the results.", "structure": {"cell": {"a": 8.759}, "sites": [["K", "8c", 0.25, 0.25, 0.25], ["Ag", "2a", 0, 0, 0], ["Cd", "6b", 0, 0.5, 0.5], ["F", "12d", 0.25, 0, 0.5], ["F", "12e", 0.2499, 0, 0]], "relaxed_in": "r²SCAN", "starting_structure": "a calculated one from the Alexandria database"}, "values": {"filled_shells": {"K 3p": {"electrons_per_atom": 6.0, "centre_eV": -12.48, "lower_mark_eV": -12.5, "upper_mark_eV": -12.4}, "Ag 4d": {"electrons_per_atom": 9.3, "centre_eV": -2.87, "lower_mark_eV": -5.1, "upper_mark_eV": -0.8}, "Cd 4d": {"electrons_per_atom": 9.9, "centre_eV": -6.38, "lower_mark_eV": -7.3, "upper_mark_eV": -3.4}, "F 2p": {"electrons_per_atom": 5.8, "centre_eV": -3.38, "lower_mark_eV": -5.6, "upper_mark_eV": -2.3}}, "shares_within_0.3_eV_of_the_valence_band_top_percent": {"Ag 4d": 49, "F 2p": 43, "Cd 4d": 5, "the rest": 3}, "shares_within_0.3_eV_of_the_conduction_band_bottom_percent": {"Ag 4d": 58, "F 2p": 35, "Cd 4d": 2, "the rest": 4}, "shares_of_the_highest_filled_state_percent": {"F 2p": 48, "Ag 4d": 42, "Cd 4d": 8, "the rest": 2}, "shares_of_the_lowest_empty_state_percent": {"Ag 4d": 60, "F 2p": 34, "Cd 4d": 2, "the rest": 4}}, "ground_state": {"method": "r²SCAN", "program": "our DFT code", "energy_above_hull_meV_per_atom": 42, "magnetic_order": "antiferromagnetic"}, "notes_on_the_results": {"notes": ["The highest energy at which K 3p holds most of the states is −12.39 eV, and the next band begins 4.65 eV above that.", "The remaining notes are on the crystal's structure and ground state.", "A distortion to a lower symmetry strains the crystal by up to 1.4% and shifts atoms by up to 0.08 Å, which is averaged out in the structure that is given.", "Without a U, the gap in r²SCAN of a compound with moments on an open d shell can be several times too narrow."]}, "run_times": {"this_property": ["Our DFT code, r²SCAN single point with density of states (40 atoms, 48 k-points, 320-point k-mesh for the density of states, spin-polarised): 3.2 min on 16 vCPUs (Intel Xeon)."]}}